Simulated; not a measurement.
{"material": "amorphous Hf₂Sc₂O₇ on monolayer WSe₂", "family": "amorphous insulators on monolayer channels", "design": {"channel": "WSe2", "host": "Hf", "guest": "Sc", "share": 0.5, "nitrogen": 0}, "what": "one periodic stack of amorphous Hf₂Sc₂O₇ and monolayer WSe₂, with two interfaces", "formula": "Hf22Sc22W12H8O81Se24", "method": "A stack is periodic, with one perfect trigonal prismatic sheet of 12 formula units between the two faces of a film of the insulator. The film was melted and quenched alone by the learned potential PET-MAD, with every mass set to 25 u, and four hydrogens on each face, which extra anions balance (two H₂O in an oxide). Restraints kept it within 21 Å, the anions apart, and each hydrogen on an anion near its face. That potential, with D3's dispersion, laid the sheet on the film and set the stack's height. Then r²SCAN+rVV10 relaxed its atoms for up to about eight steps at Γ, and r²SCAN at one other k-point lined up the sheet and the film's middle by the potentials at their atoms. The insulator's edges are medians over 6 cells of the glass alone, which PET-MAD quenched and r²SCAN relaxed. They are from PBE0 with 1/ε∞ of exact exchange, in one snapshot of PET-MAD's zero-point and 300 K vibrations. The sheet is cut from the 2H crystal, as r²SCAN+rVV10 relaxes that. Its edges are the free sheet's in HSE06, each moved as spin–orbit coupling moves r²SCAN's. The code is our DFT code, but for the crystal, the spin–orbit shifts and the glass's ε∞, which are VASP's.", "check_against_measurements": {"summary": "This method failed its check, against 20 barriers for holes by photoemission on MoS₂ and WS₂ of one or more layers. A change of insulator was 1.31 eV off (root mean square), where 0.5 was allowed and predicting no change gives 1.28. The values were 1.0 eV off, and the worst, one each of TiO₂ and ZnO, 2.5 eV. Three changes of channel on silica were 0.95 eV off, against 0.57. Six conduction edges by internal photoemission were from 0.4 eV too low to 1.4 eV too high. These figures are from before hydrogen was tethered to the anions in the melt. The channel's gap, which the barrier for electrons subtracts, is unchecked, as are the density, the permittivity and the bonds.", "properties": {}}, "caveats": ["The barriers rest on the dipoles of the film's faces, which the potential and the assumed amount of hydrogen set, and the standard errors leave that out. The potential feels no long-range field, and nothing keeps a film unpolarised. So a stack's barriers are for the film's middle, between faces whose own can differ by 2 eV. An insulator that is grown on a sheet may meet it quite differently, and its screening of the sheet's gap isn't included.", "A stack has a gap if r²SCAN gives it over 0.3 eV at its one k-point. The others are averaged in, and the mean is unsound if they are the majority.", "By our own rule, a cell is partly crystallised if its cations' strongest Bragg peak is over half a perfect crystal's. Glassy ones have 0.15 to 0.4 of it, and some lie between.", "The hybrid's gaps of these glasses can miss those of real films by about 2 eV either way. Silica's is 9.9 eV against a measured 8.9 (Afanas'ev and Stesmans, 2000).", "The quick quench leaves defects in some films, such as molecules of water, or silicon with under four anions."], "this_stack": {"electron_barrier_ev": 1.432, "hole_barrier_ev": 2.882, "r2scan_gap_at_one_k_point_ev": 2.268}, "mean_of_all_stacks": {"electron_barrier_ev": 2.032, "hole_barrier_ev": 2.284, "percent_with_a_gap": 100.0}, "partly_crystallised": false, "strongest_bragg_peak_of_the_cations": 0.246, "closest_pair_across_without_hydrogen": {"atoms": "Se–O", "angstrom": 2.88}, "hydrogens_on_no_anion": 0, "oxygens_with_two_or_more_hydrogens": 0, "quench_ps": 13.8, "structure_from_learned_potential": {"lattice_angstrom": [[11.424, 0.0, 0.0], [-5.712, 9.894, 0.0], [0.0, 0.0, 24.536]], "sites_fractional": [["W", 0.1655, 0.6599, 0.0542], ["Se", 0.8317, 0.3259, 0.9856], ["Se", 0.832, 0.3259, 0.1216], ["W", 0.3335, 0.9932, 0.0552], ["Se", 0.9993, 0.6592, 0.9857], ["Se", 0.9983, 0.66, 0.1217], ["W", 0.1661, 0.1608, 0.0543], ["Se", 0.8309, 0.8247, 0.9857], ["Se", 0.8324, 0.8265, 0.1183], ["W", 0.3322, 0.4937, 0.0542], ["Se", 0.0001, 0.1599, 0.9853], ["Se", 0.9971, 0.1587, 0.1211], ["W", 0.4982, 0.8266, 0.0539], ["Se", 0.1658, 0.4935, 0.9862], ["Se", 0.1644, 0.4923, 0.1217], ["W", 0.4978, 0.3257, 0.0547], ["Se", 0.1696, 0.995, 0.9877], ["Se", 0.1641, 0.9929, 0.1223], ["W", 0.6634, 0.6593, 0.0534], ["Se", 0.3324, 0.3269, 0.9865], ["Se", 0.3316, 0.3271, 0.1223], ["W", 0.8315, 0.9935, 0.0523], ["Se", 0.4976, 0.6599, 0.9856], ["Se", 0.4993, 0.6607, 0.122], ["W", 0.6655, 0.1598, 0.0538], ["Se", 0.3318, 0.8272, 0.9864], ["Se", 0.3321, 0.8255, 0.1225], ["W", 0.8331, 0.4924, 0.0539], ["Se", 0.4983, 0.1596, 0.9865], ["Se", 0.5002, 0.1605, 0.1225], ["W", 1.0, 0.826, 0.0531], ["Se", 0.6649, 0.4922, 0.9875], ["Se", 0.6661, 0.4939, 0.1216], ["W", 0.998, 0.3259, 0.0535], ["Se", 0.6639, 0.9932, 0.9852], ["Se", 0.6664, 0.9931, 0.1209], ["Hf", 0.1137, 0.3362, 0.6379], ["Sc", 0.3088, 0.4187, 0.4333], ["O", 0.2166, 0.2145, 0.5249], ["Sc", 0.0168, 0.1878, 0.5081], ["O", 0.9217, 0.7146, 0.8139], ["O", 0.2117, 0.4405, 0.3644], ["Hf", 0.9146, 0.9169, 0.8211], ["Hf", 0.0795, 0.6967, 0.7925], ["O", 0.7964, 0.9619, 0.3336], ["O", 0.1967, 0.9143, 0.5397], ["Sc", 0.6552, 0.575, 0.505], ["O", 0.2968, 0.1371, 0.7165], ["Hf", 0.958, 0.7831, 0.6905], ["O", 0.8586, 0.2574, 0.4679], ["O", 0.8458, 0.5129, 0.3291], ["O", 0.2182, 0.866, 0.8322], ["Sc", 0.4705, 0.1707, 0.681], ["O", 0.8295, 0.8457, 0.2281], ["O", 0.1948, 0.7549, 0.4296], ["O", 0.8211, 0.2413, 0.746], ["O", 0.4818, 0.9085, 0.4887], ["O", 0.5944, 0.1224, 0.4081], ["Sc", 0.5247, 0.7511, 0.726], ["O", 0.6075, 0.7238, 0.5353], ["O", 0.4428, 0.8426, 0.3562], ["O", 0.1331, 0.0766, 0.8006], ["O", 0.7242, 0.7632, 0.8323], ["O", 0.3789, 0.0005, 0.6358], ["Sc", 0.1771, 0.5882, 0.4742], ["O", 0.4519, 0.4221, 0.4902], ["O", 0.6015, 0.154, 0.3002], ["O", 0.7012, 0.4126, 0.7608], ["O", 0.6676, 0.3894, 0.4926], ["O", 0.5166, 0.5543, 0.7614], ["O", 0.9901, 0.999, 0.5472], ["O", 0.9681, 0.1604, 0.6802], ["Hf", 0.1547, 0.0751, 0.3843], ["O", 0.4304, 0.2021, 0.5789], ["O", 0.9608, 0.6125, 0.7231], ["O", 0.652, 0.1542, 0.848], ["Sc", 0.3752, 0.9402, 0.4126], ["O", 0.3145, 0.2548, 0.4063], ["O", 0.2705, 0.9966, 0.3681], ["O", 0.4415, 0.6125, 0.4048], ["O", 0.8571, 0.0564, 0.8181], ["Sc", 0.1039, 0.1032, 0.7081], ["O", 0.6306, 0.9449, 0.262], ["O", 0.0178, 0.486, 0.4161], ["Sc", 0.9698, 0.8609, 0.2803], ["Hf", 0.2662, 0.8113, 0.6617], ["O", 0.7335, 0.9743, 0.606], ["Sc", 0.846, 0.9359, 0.4246], ["Sc", 0.4815, 0.27, 0.4455], ["O", 0.2133, 0.2259, 0.6288], ["O", 0.0103, 0.134, 0.4191], ["O", 0.4906, 0.0956, 0.7559], ["O", 0.1751, 0.8501, 0.7296], ["O", 0.3052, 0.4785, 0.5996], ["Hf", 0.9219, 0.6177, 0.583], ["Hf", 0.3739, 0.3478, 0.5705], ["O", 0.7626, 0.6726, 0.7202], ["Hf", 0.436, 0.6763, 0.5825], ["O", 0.6112, 0.3958, 0.3846], ["Sc", 0.5359, 0.7579, 0.459], ["Hf", 0.6943, 0.0578, 0.7932], ["Hf", 0.8327, 0.4156, 0.7063], ["O", 0.6646, 0.9362, 0.4161], ["O", 0.0602, 0.0368, 0.3134], ["Sc", 0.8711, 0.4416, 0.4772], ["Sc", 0.5927, 0.2721, 0.8182], ["O", 0.7011, 0.7023, 0.4352], ["O", 0.8615, 0.6941, 0.5224], ["Sc", 0.6381, 0.5659, 0.6598], ["O", 0.3593, 0.7974, 0.5887], ["O", 0.0453, 0.6162, 0.5171], ["O", 0.1383, 0.3826, 0.4711], ["O", 0.6575, 0.9689, 0.7134], ["Hf", 0.706, 0.6016, 0.7963], ["O", 0.077, 0.7204, 0.6314], ["Sc", 0.0094, 0.3109, 0.3963], ["Hf", 0.3575, 0.635, 0.3373], ["O", 0.7759, 0.4864, 0.6409], ["Hf", 0.6461, 0.0328, 0.3416], ["Hf", 0.2991, 0.0317, 0.7852], ["O", 0.3518, 0.728, 0.703], ["O", 0.0898, 0.7945, 0.3107], ["O", 0.4004, 0.2338, 0.8131], ["O", 0.5493, 0.6829, 0.6494], ["O", 0.996, 0.2678, 0.5772], ["O", 0.9041, 0.6263, 0.4247], ["O", 0.6154, 0.1386, 0.5443], ["O", 0.8393, 0.7371, 0.6217], ["Hf", 0.7484, 0.5918, 0.3788], ["Hf", 0.775, 0.1072, 0.6614], ["O", 0.652, 0.4571, 0.8582], ["Sc", 0.7997, 0.8707, 0.5685], ["O", 0.1829, 0.6254, 0.3063], ["O", 0.0175, 0.9105, 0.4275], ["O", 0.3918, 0.0796, 0.4741], ["Hf", 0.6837, 0.0812, 0.4757], ["Hf", 0.1615, 0.0496, 0.5788], ["O", 0.4925, 0.6471, 0.2843], ["O", 0.8517, 0.4198, 0.5594], ["O", 0.0093, 0.9411, 0.8913], ["Hf", 0.6826, 0.7987, 0.2769], ["O", 0.5611, 0.8486, 0.8038], ["O", 0.5892, 0.4754, 0.5798], ["Sc", 0.7125, 0.3084, 0.3431], ["O", 0.3591, 0.6334, 0.5034], ["O", 0.8067, 0.0011, 0.4972], ["O", 0.6826, 0.2322, 0.6522], ["O", 0.7895, 0.7317, 0.3219], ["O", 0.9537, 0.9226, 0.7394], ["Hf", 0.656, 0.3243, 0.5781], ["Sc", 0.0505, 0.7848, 0.4746], ["O", 0.8307, 0.2195, 0.3528], ["O", 0.1949, 0.3263, 0.7333], ["O", 0.0669, 0.5144, 0.7986], ["Sc", 0.034, 0.6222, 0.3607], ["Sc", 0.3847, 0.3533, 0.7466], ["O", 0.0809, 0.9632, 0.6497], ["Hf", 0.4073, 0.9923, 0.5457], ["Sc", 0.0366, 0.353, 0.7588], ["O", 0.0198, 0.4189, 0.6839], ["O", 0.4943, 0.3666, 0.6787], ["H", 0.587, 0.9683, 0.234], ["H", 0.1942, 0.7012, 0.2847], ["H", 0.8851, 0.0253, 0.318], ["H", 0.1697, 0.8743, 0.329], ["H", 0.175, 0.144, 0.8288], ["H", 0.0762, 0.9132, 0.8903], ["H", 0.6381, 0.4714, 0.8959], ["H", 0.6051, 0.8085, 0.8257]]}, "structure_after_r2scan": {"lattice_angstrom": [[11.424, 0.0, 0.0], [-5.712, 9.894, 0.0], [0.0, 0.0, 24.536]], "sites_fractional": [["W", 0.1991, 0.598, 0.0561], ["Se", 0.8663, 0.2643, 0.988], ["Se", 0.8641, 0.2641, 0.1246], ["W", 0.3657, 0.931, 0.0562], ["Se", 0.0325, 0.5968, 0.9874], ["Se", 0.0323, 0.5978, 0.124], ["W", 0.1981, 0.0984, 0.0565], ["Se", 0.8641, 0.7627, 0.9877], ["Se", 0.8668, 0.763, 0.1232], ["W", 0.3658, 0.4312, 0.0565], ["Se", 0.0322, 0.1003, 0.989], ["Se", 0.0309, 0.0966, 0.1249], ["W", 0.532, 0.7643, 0.0556], ["Se", 0.1985, 0.4303, 0.9885], ["Se", 0.1995, 0.4321, 0.1247], ["W", 0.5308, 0.2628, 0.0564], ["Se", 0.1995, 0.9322, 0.9883], ["Se", 0.1975, 0.9301, 0.124], ["W", 0.6985, 0.5972, 0.0562], ["Se", 0.3648, 0.2642, 0.9882], ["Se", 0.3652, 0.2643, 0.1246], ["W", 0.8659, 0.9305, 0.0559], ["Se", 0.5318, 0.5971, 0.9879], ["Se", 0.5329, 0.5989, 0.1244], ["W", 0.6985, 0.0981, 0.0557], ["Se", 0.3652, 0.7647, 0.9877], ["Se", 0.366, 0.7645, 0.1241], ["W", 0.8662, 0.4307, 0.0561], ["Se", 0.5313, 0.0971, 0.9878], ["Se", 0.532, 0.0969, 0.1245], ["W", 0.0318, 0.7631, 0.0552], ["Se", 0.6984, 0.4296, 0.9889], ["Se", 0.6987, 0.4303, 0.1241], ["W", 0.0317, 0.2648, 0.0572], ["Se", 0.6994, 0.9314, 0.9875], ["Se", 0.6988, 0.9312, 0.1232], ["Hf", 0.106, 0.3533, 0.638], ["Sc", 0.3002, 0.4392, 0.4345], ["O", 0.2079, 0.2325, 0.5253], ["Sc", 0.0094, 0.2036, 0.5082], ["O", 0.9139, 0.7318, 0.811], ["O", 0.2014, 0.4609, 0.3663], ["Hf", 0.9093, 0.9337, 0.8214], ["Hf", 0.071, 0.7108, 0.7913], ["O", 0.7884, 0.981, 0.3319], ["O", 0.188, 0.9307, 0.5388], ["Sc", 0.6451, 0.5921, 0.5039], ["O", 0.2886, 0.1525, 0.7155], ["Hf", 0.9496, 0.8001, 0.6907], ["O", 0.847, 0.2761, 0.4665], ["O", 0.8366, 0.5321, 0.3292], ["O", 0.2101, 0.8801, 0.8306], ["Sc", 0.4626, 0.1865, 0.6801], ["O", 0.8185, 0.8642, 0.225], ["O", 0.183, 0.7732, 0.4293], ["O", 0.8105, 0.2557, 0.7445], ["O", 0.4731, 0.9251, 0.4881], ["O", 0.5851, 0.1393, 0.4079], ["Sc", 0.5172, 0.7684, 0.7248], ["O", 0.5983, 0.7413, 0.5337], ["O", 0.4338, 0.8563, 0.3585], ["O", 0.1268, 0.0931, 0.8006], ["O", 0.7173, 0.7819, 0.831], ["O", 0.3697, 0.016, 0.6349], ["Sc", 0.1652, 0.6055, 0.4733], ["O", 0.4426, 0.4394, 0.4907], ["O", 0.5908, 0.1714, 0.3009], ["O", 0.6912, 0.4292, 0.7598], ["O", 0.6561, 0.4042, 0.4927], ["O", 0.5099, 0.5708, 0.7584], ["O", 0.9827, 0.0118, 0.545], ["O", 0.9598, 0.1774, 0.6811], ["Hf", 0.1455, 0.0932, 0.3834], ["O", 0.422, 0.2187, 0.5782], ["O", 0.9522, 0.6283, 0.7217], ["O", 0.6449, 0.1715, 0.8464], ["Sc", 0.3657, 0.9574, 0.4122], ["O", 0.3031, 0.2733, 0.407], ["O", 0.2631, 0.017, 0.3676], ["O", 0.4381, 0.6277, 0.4028], ["O", 0.8515, 0.0744, 0.8167], ["Sc", 0.0952, 0.1191, 0.7074], ["O", 0.6178, 0.962, 0.2625], ["O", 0.0079, 0.5048, 0.416], ["Sc", 0.9618, 0.8794, 0.2761], ["Hf", 0.2572, 0.8273, 0.6608], ["O", 0.7297, 0.9921, 0.6059], ["Sc", 0.8378, 0.9541, 0.4236], ["Sc", 0.4699, 0.288, 0.4457], ["O", 0.2051, 0.2426, 0.629], ["O", 0.0005, 0.1516, 0.4183], ["O", 0.4822, 0.111, 0.7548], ["O", 0.1663, 0.8666, 0.7285], ["O", 0.2957, 0.4959, 0.599], ["Hf", 0.9119, 0.6345, 0.5831], ["Hf", 0.3657, 0.3642, 0.5718], ["O", 0.7546, 0.6905, 0.7195], ["Hf", 0.4271, 0.6923, 0.5804], ["O", 0.6026, 0.417, 0.3854], ["Sc", 0.5276, 0.7755, 0.4564], ["Hf", 0.687, 0.0734, 0.7924], ["Hf", 0.8236, 0.4315, 0.7057], ["O", 0.6585, 0.9569, 0.4155], ["O", 0.0474, 0.0514, 0.313], ["Sc", 0.8597, 0.4598, 0.4767], ["Sc", 0.5852, 0.2904, 0.8181], ["O", 0.6957, 0.7245, 0.4345], ["O", 0.8511, 0.7104, 0.5221], ["Sc", 0.628, 0.5827, 0.6599], ["O", 0.3493, 0.8119, 0.5876], ["O", 0.0347, 0.6334, 0.5168], ["O", 0.1256, 0.3982, 0.4713], ["O", 0.6498, 0.9844, 0.7123], ["Hf", 0.6983, 0.6198, 0.7958], ["O", 0.0686, 0.736, 0.6304], ["Sc", 0.0003, 0.3294, 0.3965], ["Hf", 0.3507, 0.6528, 0.3369], ["O", 0.7654, 0.5019, 0.6404], ["Hf", 0.6411, 0.0535, 0.3412], ["Hf", 0.2915, 0.0468, 0.784], ["O", 0.3432, 0.7456, 0.7025], ["O", 0.0782, 0.8125, 0.3103], ["O", 0.3929, 0.251, 0.811], ["O", 0.5401, 0.7005, 0.6476], ["O", 0.9866, 0.2808, 0.5779], ["O", 0.8933, 0.6456, 0.4243], ["O", 0.6069, 0.1546, 0.5445], ["O", 0.8305, 0.7531, 0.6215], ["Hf", 0.7408, 0.6124, 0.377], ["Hf", 0.7676, 0.1246, 0.661], ["O", 0.6396, 0.4752, 0.858], ["Sc", 0.7919, 0.8856, 0.5678], ["O", 0.1743, 0.6439, 0.3072], ["O", 0.0104, 0.9296, 0.427], ["O", 0.3832, 0.0969, 0.4741], ["Hf", 0.6754, 0.099, 0.4757], ["Hf", 0.1534, 0.0663, 0.5783], ["O", 0.485, 0.6668, 0.2836], ["O", 0.8414, 0.4363, 0.5584], ["O", 0.0008, 0.9474, 0.8915], ["Hf", 0.6748, 0.8183, 0.2752], ["O", 0.5516, 0.8652, 0.8028], ["O", 0.5805, 0.495, 0.5791], ["Sc", 0.7006, 0.3264, 0.3433], ["O", 0.3493, 0.6472, 0.5007], ["O", 0.7996, 0.02, 0.4967], ["O", 0.6735, 0.248, 0.6517], ["O", 0.7838, 0.7533, 0.32], ["O", 0.9467, 0.9398, 0.7394], ["Hf", 0.6463, 0.3413, 0.5777], ["Sc", 0.0407, 0.8045, 0.4754], ["O", 0.8208, 0.2396, 0.3524], ["O", 0.1861, 0.342, 0.7317], ["O", 0.054, 0.5261, 0.7963], ["Sc", 0.0254, 0.6427, 0.361], ["Sc", 0.3756, 0.3683, 0.7455], ["O", 0.0706, 0.9797, 0.6488], ["Hf", 0.3992, 0.0088, 0.5452], ["Sc", 0.0245, 0.363, 0.7585], ["O", 0.0089, 0.4326, 0.6829], ["O", 0.4835, 0.3816, 0.6761], ["H", 0.559, 0.9731, 0.2376], ["H", 0.1841, 0.7149, 0.2829], ["H", 0.8805, 0.0392, 0.3176], ["H", 0.1585, 0.8918, 0.3278], ["H", 0.17, 0.1628, 0.8279], ["H", 0.0725, 0.9256, 0.8902], ["H", 0.6248, 0.4882, 0.8956], ["H", 0.5931, 0.8243, 0.8256]]}, "definitions": "The barrier for holes is the channel's valence edge less the insulator's, and that for electrons is the insulator's conduction edge less the channel's. By our own rule, the glass's valence edge passes over one filled level for every 20 anions, which in oxides usually puts it 0.2 to 0.7 eV under the highest, and with nitrogen can put it further. Its conduction edge passes over up to as many empty levels that are spread over fewer than ten atoms.", "run_times": ["r²SCAN and HSE06 on the channel in our DFT code, 2 runs (3 to 12 atoms): 24 to 45 s each on 16 vCPUs (AMD EPYC, Intel Xeon).", "melt, quench and vibrations of the glass with PET-MAD, 6 runs (99 atoms): 1,914 to 2,050 s each on 4 vCPUs (AMD EPYC).", "r²SCAN relaxation of the glass in our DFT code, 6 runs (99 atoms): 105 to 473 s each on 16 vCPUs (AMD EPYC, Intel Xeon).", "levels of the glass in our DFT code, once with HSE06 and twice with dielectric-dependent PBE0, 6 runs (99 atoms): 345 to 867 s each on 16 vCPUs (AMD EPYC, Intel Xeon).", "melt and quench of the film with PET-MAD, 16 runs (133 atoms): 2,034 to 2,488 s each on 4 vCPUs (AMD EPYC).", "relaxation of the sheet on the film with PET-MAD and D3, 16 runs (169 atoms): 428 to 717 s each on 4 vCPUs (AMD EPYC).", "r²SCAN+rVV10 relaxation of the stack in our DFT code, 16 runs (169 atoms): 106 to 193 s each on 16 vCPUs (AMD EPYC)."]}